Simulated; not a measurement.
{"material": "amorphous Ta₂O₅ on monolayer MoSe₂", "family": "amorphous insulators on monolayer channels", "design": {"channel": "MoSe2", "host": "Ta", "guest": null, "share": 0.5, "nitrogen": 0}, "what": "one periodic stack of amorphous Ta₂O₅ and monolayer MoSe₂, with two interfaces", "formula": "Mo12Ta34H8O89Se24", "method": "A stack is periodic, with one perfect trigonal prismatic sheet of 12 formula units between the two faces of a film of the insulator. The film was melted and quenched alone by the learned potential PET-MAD, with every mass set to 25 u, and four hydrogens on each face, which extra anions balance (two H₂O in an oxide). Restraints kept it within 21 Å, the anions apart, and each hydrogen on an anion near its face. That potential, with D3's dispersion, laid the sheet on the film and set the stack's height. Then r²SCAN+rVV10 relaxed its atoms for up to about eight steps at Γ, and r²SCAN at one other k-point lined up the sheet and the film's middle by the potentials at their atoms. The insulator's edges are medians over 6 cells of the glass alone, which PET-MAD quenched and r²SCAN relaxed. They are from PBE0 with 1/ε∞ of exact exchange, in one snapshot of PET-MAD's zero-point and 300 K vibrations. The sheet is cut from the 2H crystal, as r²SCAN+rVV10 relaxes that. Its edges are the free sheet's in HSE06, each moved as spin–orbit coupling moves r²SCAN's. The code is our DFT code, but for the crystal, the spin–orbit shifts and the glass's ε∞, which are VASP's.", "check_against_measurements": {"summary": "This method failed its check, against 20 barriers for holes by photoemission on MoS₂ and WS₂ of one or more layers. A change of insulator was 1.31 eV off (root mean square), where 0.5 was allowed and predicting no change gives 1.28. The values were 1.0 eV off, and the worst, one each of TiO₂ and ZnO, 2.5 eV. Three changes of channel on silica were 0.95 eV off, against 0.57. Six conduction edges by internal photoemission were from 0.4 eV too low to 1.4 eV too high. These figures are from before hydrogen was tethered to the anions in the melt. The channel's gap, which the barrier for electrons subtracts, is unchecked, as are the density, the permittivity and the bonds.", "properties": {}}, "caveats": ["The barriers rest on the dipoles of the film's faces, which the potential and the assumed amount of hydrogen set, and the standard errors leave that out. The potential feels no long-range field, and nothing keeps a film unpolarised. So a stack's barriers are for the film's middle, between faces whose own can differ by 2 eV. An insulator that is grown on a sheet may meet it quite differently, and its screening of the sheet's gap isn't included.", "A stack has a gap if r²SCAN gives it over 0.3 eV at its one k-point. The others are averaged in, and the mean is unsound if they are the majority.", "By our own rule, a cell is partly crystallised if its cations' strongest Bragg peak is over half a perfect crystal's. Glassy ones have 0.15 to 0.4 of it, and some lie between.", "The hybrid's gaps of these glasses can miss those of real films by about 2 eV either way. Silica's is 9.9 eV against a measured 8.9 (Afanas'ev and Stesmans, 2000).", "The quick quench leaves defects in some films, such as molecules of water, or silicon with under four anions."], "this_stack": {"electron_barrier_ev": 0.429, "hole_barrier_ev": 3.451, "r2scan_gap_at_one_k_point_ev": 1.437}, "mean_of_all_stacks": {"electron_barrier_ev": 0.66, "hole_barrier_ev": 3.221, "percent_with_a_gap": 100.0}, "partly_crystallised": false, "strongest_bragg_peak_of_the_cations": 0.284, "closest_pair_across_without_hydrogen": {"atoms": "Se–O", "angstrom": 2.83}, "hydrogens_on_no_anion": 0, "oxygens_with_two_or_more_hydrogens": 0, "quench_ps": 13.8, "structure_from_learned_potential": {"lattice_angstrom": [[11.46, 0.0, 0.0], [-5.73, 9.924, 0.0], [0.0, 0.0, 27.437]], "sites_fractional": [["Mo", 0.1738, 0.6888, 0.054], ["Se", 0.838, 0.3519, 0.9944], ["Se", 0.8373, 0.3507, 0.1133], ["Mo", 0.3403, 0.0209, 0.0539], ["Se", 0.0076, 0.6906, 0.9954], ["Se", 0.0065, 0.688, 0.1146], ["Mo", 0.1728, 0.1871, 0.0535], ["Se", 0.8398, 0.8528, 0.9933], ["Se", 0.8372, 0.8536, 0.1141], ["Mo", 0.3396, 0.5205, 0.0528], ["Se", 0.0058, 0.1866, 0.9929], ["Se", 0.005, 0.1858, 0.1135], ["Mo", 0.5065, 0.8536, 0.0532], ["Se", 0.1711, 0.5212, 0.9932], ["Se", 0.1737, 0.5208, 0.113], ["Mo", 0.5064, 0.3535, 0.0535], ["Se", 0.1729, 0.02, 0.9936], ["Se", 0.1741, 0.0225, 0.1145], ["Mo", 0.6725, 0.6864, 0.0534], ["Se", 0.3398, 0.3534, 0.9928], ["Se", 0.3393, 0.3544, 0.1134], ["Mo", 0.8384, 0.0194, 0.0532], ["Se", 0.5068, 0.6868, 0.9927], ["Se", 0.5054, 0.6865, 0.1133], ["Mo", 0.671, 0.1845, 0.0536], ["Se", 0.3395, 0.8544, 0.9933], ["Se", 0.3411, 0.8545, 0.1141], ["Mo", 0.8395, 0.5203, 0.0541], ["Se", 0.5059, 0.1867, 0.9932], ["Se", 0.5062, 0.1873, 0.114], ["Mo", 0.0065, 0.8555, 0.0547], ["Se", 0.6744, 0.5201, 0.9932], ["Se", 0.6721, 0.52, 0.114], ["Mo", 0.0054, 0.3525, 0.0536], ["Se", 0.6726, 0.0196, 0.9926], ["Se", 0.672, 0.0189, 0.1138], ["O", 0.1298, 0.0504, 0.5921], ["O", 0.9687, 0.3078, 0.3538], ["Ta", 0.1063, 0.9367, 0.3178], ["Ta", 0.7947, 0.5435, 0.4983], ["O", 0.1775, 0.1708, 0.6774], ["O", 0.5433, 0.7855, 0.5059], ["O", 0.4728, 0.8894, 0.6597], ["O", 0.7381, 0.2706, 0.8677], ["O", 0.1514, 0.8744, 0.8142], ["Ta", 0.1356, 0.7724, 0.4302], ["O", 0.6123, 0.1693, 0.6858], ["O", 0.7348, 0.6712, 0.4938], ["O", 0.6329, 0.431, 0.5326], ["O", 0.1566, 0.9393, 0.4522], ["O", 0.6567, 0.4206, 0.7593], ["O", 0.8977, 0.1857, 0.4637], ["Ta", 0.5169, 0.0551, 0.6316], ["O", 0.9087, 0.1896, 0.2609], ["O", 0.9932, 0.4997, 0.205], ["O", 0.9766, 0.6577, 0.4593], ["O", 0.9032, 0.5371, 0.916], ["Ta", 0.9505, 0.145, 0.3202], ["O", 0.8673, 0.6749, 0.6154], ["O", 0.3154, 0.0743, 0.5294], ["Ta", 0.1082, 0.5412, 0.7144], ["O", 0.8782, 0.8092, 0.7964], ["O", 0.6034, 0.6508, 0.7955], ["O", 0.7034, 0.1023, 0.6104], ["Ta", 0.1759, 0.999, 0.6545], ["O", 0.9711, 0.9865, 0.3203], ["O", 0.4397, 0.3472, 0.401], ["O", 0.0984, 0.3606, 0.7238], ["O", 0.4039, 0.3133, 0.3024], ["Ta", 0.1638, 0.2492, 0.5743], ["O", 0.2356, 0.1073, 0.3496], ["Ta", 0.2875, 0.3077, 0.3575], ["O", 0.0745, 0.5599, 0.6425], ["O", 0.9142, 0.6091, 0.8047], ["O", 0.0089, 0.4507, 0.8406], ["Ta", 0.4553, 0.8828, 0.5041], ["O", 0.2034, 0.3972, 0.6172], ["O", 0.1376, 0.2526, 0.3107], ["O", 0.7856, 0.0511, 0.3608], ["O", 0.0233, 0.8167, 0.2637], ["O", 0.5138, 0.7744, 0.7429], ["O", 0.1383, 0.164, 0.5071], ["Ta", 0.849, 0.4652, 0.8592], ["Ta", 0.5178, 0.7493, 0.6746], ["O", 0.6979, 0.5037, 0.8518], ["Ta", 0.1469, 0.5178, 0.37], ["O", 0.2913, 0.6187, 0.6824], ["O", 0.7233, 0.843, 0.8588], ["O", 0.5671, 0.9691, 0.8408], ["O", 0.2849, 0.8045, 0.4741], ["O", 0.4162, 0.7152, 0.8469], ["O", 0.1589, 0.2376, 0.4128], ["O", 0.1955, 0.6612, 0.5652], ["O", 0.0202, 0.0972, 0.7792], ["Ta", 0.7442, 0.0793, 0.4244], ["O", 0.7251, 0.2316, 0.3993], ["Ta", 0.4718, 0.2539, 0.54], ["O", 0.436, 0.6765, 0.6077], ["O", 0.2415, 0.4535, 0.8766], ["Ta", 0.1942, 0.5682, 0.8415], ["Ta", 0.0881, 0.2844, 0.4662], ["Ta", 0.0547, 0.1834, 0.7189], ["O", 0.9081, 0.5338, 0.5471], ["O", 0.9101, 0.4278, 0.7155], ["O", 0.4625, 0.9512, 0.5651], ["O", 0.1162, 0.443, 0.4355], ["O", 0.6946, 0.4236, 0.6634], ["O", 0.8995, 0.104, 0.6832], ["O", 0.8433, 0.3717, 0.2829], ["O", 0.8247, 0.6634, 0.7225], ["Ta", 0.7235, 0.3287, 0.7206], ["O", 0.0279, 0.9866, 0.8741], ["O", 0.3548, 0.306, 0.5692], ["O", 0.9744, 0.1558, 0.5897], ["O", 0.5471, 0.2055, 0.588], ["O", 0.1309, 0.5209, 0.2977], ["O", 0.7359, 0.2207, 0.7719], ["O", 0.5757, 0.0134, 0.4587], ["O", 0.2897, 0.4755, 0.3616], ["O", 0.128, 0.8246, 0.6345], ["O", 0.7335, 0.4343, 0.4443], ["O", 0.216, 0.5794, 0.7751], ["O", 0.0834, 0.9279, 0.7155], ["O", 0.1956, 0.7149, 0.873], ["Ta", 0.1281, 0.9819, 0.5164], ["Ta", 0.7487, 0.8384, 0.5043], ["O", 0.5089, 0.2218, 0.473], ["O", 0.9745, 0.5315, 0.3729], ["Ta", 0.7279, 0.1264, 0.8294], ["O", 0.4781, 0.1366, 0.3668], ["O", 0.0743, 0.8096, 0.543], ["O", 0.7537, 0.8999, 0.5686], ["Ta", 0.0398, 0.6732, 0.5897], ["O", 0.0887, 0.8201, 0.3672], ["O", 0.8769, 0.1242, 0.8584], ["O", 0.1539, 0.3747, 0.5268], ["Ta", 0.5673, 0.2926, 0.4107], ["Ta", 0.8927, 0.9735, 0.8312], ["O", 0.5578, 0.1893, 0.2636], ["O", 0.0973, 0.6929, 0.7312], ["O", 0.2272, 0.6954, 0.3886], ["Ta", 0.0323, 0.7946, 0.7672], ["Ta", 0.7375, 0.6003, 0.6637], ["O", 0.9356, 0.9262, 0.5045], ["Ta", 0.8087, 0.0295, 0.6199], ["Ta", 0.0155, 0.3954, 0.2534], ["Ta", 0.7303, 0.5943, 0.7927], ["O", 0.5804, 0.6137, 0.669], ["Ta", 0.5891, 0.813, 0.8081], ["Ta", 0.8271, 0.3783, 0.351], ["O", 0.357, 0.0606, 0.655], ["O", 0.6982, 0.875, 0.6617], ["O", 0.7451, 0.9198, 0.4448], ["Ta", 0.4153, 0.1555, 0.3057], ["Ta", 0.2508, 0.5781, 0.6131], ["O", 0.6766, 0.3996, 0.3519], ["O", 0.1384, 0.3723, 0.2138], ["O", 0.7448, 0.9795, 0.784], ["O", 0.2744, 0.9965, 0.2784], ["H", 0.1789, 0.318, 0.2204], ["H", 0.0744, 0.8099, 0.2372], ["H", 0.6539, 0.2522, 0.2616], ["H", 0.9247, 0.5238, 0.2101], ["H", 0.1823, 0.7831, 0.8551], ["H", 0.4129, 0.785, 0.8659], ["H", 0.1757, 0.3614, 0.8838], ["H", 0.0893, 0.9554, 0.864]]}, "structure_after_r2scan": {"lattice_angstrom": [[11.46, 0.0, 0.0], [-5.73, 9.924, 0.0], [0.0, 0.0, 27.437]], "sites_fractional": [["Mo", 0.1255, 0.7027, 0.0513], ["Se", 0.7888, 0.3655, 0.9929], ["Se", 0.7925, 0.3685, 0.1132], ["Mo", 0.2922, 0.0357, 0.0523], ["Se", 0.9582, 0.704, 0.9917], ["Se", 0.9599, 0.7032, 0.1125], ["Mo", 0.1255, 0.2022, 0.0519], ["Se", 0.793, 0.8698, 0.9912], ["Se", 0.7914, 0.8688, 0.1126], ["Mo", 0.2925, 0.5361, 0.0511], ["Se", 0.959, 0.2028, 0.9911], ["Se", 0.9589, 0.2023, 0.1125], ["Mo", 0.4587, 0.8686, 0.0518], ["Se", 0.1251, 0.5355, 0.9907], ["Se", 0.127, 0.5372, 0.1115], ["Mo", 0.46, 0.3688, 0.0519], ["Se", 0.1258, 0.0357, 0.9916], ["Se", 0.1257, 0.0364, 0.1129], ["Mo", 0.6258, 0.7024, 0.0515], ["Se", 0.293, 0.3682, 0.9913], ["Se", 0.2932, 0.3699, 0.1117], ["Mo", 0.7921, 0.0356, 0.052], ["Se", 0.4594, 0.7029, 0.9906], ["Se", 0.4586, 0.7017, 0.1121], ["Mo", 0.6243, 0.2005, 0.0532], ["Se", 0.2923, 0.8697, 0.9911], ["Se", 0.2919, 0.8682, 0.1125], ["Mo", 0.7925, 0.5357, 0.0523], ["Se", 0.4595, 0.2014, 0.9918], ["Se", 0.458, 0.202, 0.1132], ["Mo", 0.9589, 0.8699, 0.0524], ["Se", 0.6268, 0.5355, 0.9911], ["Se", 0.6258, 0.5363, 0.1124], ["Mo", 0.9592, 0.3692, 0.052], ["Se", 0.6255, 0.036, 0.9915], ["Se", 0.6248, 0.0334, 0.113], ["O", 0.1396, 0.0258, 0.5924], ["O", 0.9903, 0.3291, 0.3665], ["Ta", 0.1244, 0.9548, 0.3187], ["Ta", 0.8053, 0.5436, 0.5021], ["O", 0.1713, 0.15, 0.6679], ["O", 0.5466, 0.7798, 0.5007], ["O", 0.4887, 0.8689, 0.6528], ["O", 0.751, 0.2548, 0.8634], ["O", 0.1633, 0.8526, 0.8088], ["Ta", 0.1343, 0.7648, 0.4278], ["O", 0.6185, 0.1509, 0.6851], ["O", 0.7361, 0.6641, 0.4933], ["O", 0.6407, 0.4305, 0.5368], ["O", 0.1571, 0.9329, 0.4517], ["O", 0.6734, 0.4021, 0.7558], ["O", 0.9222, 0.1994, 0.4717], ["Ta", 0.5251, 0.0378, 0.6303], ["O", 0.9393, 0.2273, 0.2684], ["O", 0.0063, 0.5498, 0.2186], ["O", 0.9792, 0.6675, 0.4632], ["O", 0.9261, 0.5257, 0.9109], ["Ta", 0.9754, 0.1701, 0.3262], ["O", 0.8722, 0.6604, 0.608], ["O", 0.3238, 0.0833, 0.5249], ["Ta", 0.1265, 0.5262, 0.7089], ["O", 0.8873, 0.7887, 0.7915], ["O", 0.6126, 0.6308, 0.7889], ["O", 0.7131, 0.0941, 0.6096], ["Ta", 0.1819, 0.9738, 0.6546], ["O", 0.9946, 0.0121, 0.3193], ["O", 0.4609, 0.3508, 0.4139], ["O", 0.1054, 0.3431, 0.7267], ["O", 0.4284, 0.3349, 0.3144], ["Ta", 0.1731, 0.2245, 0.59], ["O", 0.2526, 0.1206, 0.3564], ["Ta", 0.3112, 0.3171, 0.3708], ["O", 0.0876, 0.5422, 0.6345], ["O", 0.9277, 0.5915, 0.7989], ["O", 0.0226, 0.4342, 0.8346], ["Ta", 0.4616, 0.8801, 0.5007], ["O", 0.1892, 0.3641, 0.6316], ["O", 0.1609, 0.2742, 0.3253], ["O", 0.8158, 0.0702, 0.3671], ["O", 0.0451, 0.8338, 0.2658], ["O", 0.5178, 0.7471, 0.7359], ["O", 0.1432, 0.1665, 0.5183], ["Ta", 0.865, 0.4507, 0.8554], ["Ta", 0.5177, 0.7171, 0.6677], ["O", 0.7157, 0.4933, 0.8479], ["Ta", 0.174, 0.523, 0.3781], ["O", 0.3004, 0.5981, 0.674], ["O", 0.7294, 0.8213, 0.8524], ["O", 0.579, 0.9555, 0.8312], ["O", 0.2908, 0.8087, 0.4719], ["O", 0.4279, 0.7026, 0.8401], ["O", 0.1889, 0.2577, 0.4282], ["O", 0.2092, 0.6509, 0.5588], ["O", 0.0301, 0.0805, 0.7759], ["Ta", 0.771, 0.0928, 0.4307], ["O", 0.7423, 0.2374, 0.4042], ["Ta", 0.4836, 0.2517, 0.5438], ["O", 0.4335, 0.6385, 0.6003], ["O", 0.2576, 0.4387, 0.8705], ["Ta", 0.2082, 0.5523, 0.8367], ["Ta", 0.1128, 0.3023, 0.4803], ["Ta", 0.0592, 0.1678, 0.7166], ["O", 0.9219, 0.5205, 0.5455], ["O", 0.9273, 0.4138, 0.7071], ["O", 0.4689, 0.9461, 0.5625], ["O", 0.144, 0.4593, 0.4468], ["O", 0.7108, 0.4084, 0.6586], ["O", 0.897, 0.0922, 0.6855], ["O", 0.8672, 0.3961, 0.2952], ["O", 0.8343, 0.6451, 0.7165], ["Ta", 0.7415, 0.3153, 0.7157], ["O", 0.0302, 0.9582, 0.8706], ["O", 0.3637, 0.2947, 0.5785], ["O", 0.9773, 0.1273, 0.5931], ["O", 0.5529, 0.1946, 0.5904], ["O", 0.1543, 0.5294, 0.3059], ["O", 0.7639, 0.2109, 0.7669], ["O", 0.5954, 0.0179, 0.4605], ["O", 0.3213, 0.4897, 0.3738], ["O", 0.1281, 0.7996, 0.6356], ["O", 0.7553, 0.4327, 0.4495], ["O", 0.2303, 0.5698, 0.7698], ["O", 0.0904, 0.9169, 0.7151], ["O", 0.2064, 0.6954, 0.8693], ["Ta", 0.1337, 0.9776, 0.516], ["Ta", 0.7525, 0.832, 0.5034], ["O", 0.5387, 0.2179, 0.4793], ["O", 0.0049, 0.559, 0.3851], ["Ta", 0.7418, 0.1131, 0.8246], ["O", 0.4914, 0.1401, 0.371], ["O", 0.0957, 0.8087, 0.5431], ["O", 0.7477, 0.8911, 0.5664], ["Ta", 0.0579, 0.6615, 0.5852], ["O", 0.1028, 0.8298, 0.3659], ["O", 0.8844, 0.101, 0.8541], ["O", 0.1839, 0.3923, 0.5439], ["Ta", 0.5845, 0.2882, 0.4168], ["Ta", 0.9008, 0.9514, 0.8273], ["O", 0.5843, 0.2193, 0.2705], ["O", 0.1099, 0.6765, 0.7242], ["O", 0.2507, 0.703, 0.3903], ["Ta", 0.042, 0.7716, 0.7629], ["Ta", 0.7465, 0.583, 0.6575], ["O", 0.9422, 0.9201, 0.5074], ["Ta", 0.8082, 0.0107, 0.6216], ["Ta", 0.0329, 0.4301, 0.2579], ["Ta", 0.7414, 0.5776, 0.7883], ["O", 0.5828, 0.5866, 0.6634], ["Ta", 0.599, 0.7957, 0.8002], ["Ta", 0.8546, 0.4023, 0.3632], ["O", 0.3629, 0.0344, 0.6563], ["O", 0.7061, 0.8457, 0.6587], ["O", 0.7646, 0.9275, 0.446], ["Ta", 0.4367, 0.1762, 0.3108], ["Ta", 0.2476, 0.5387, 0.6013], ["O", 0.695, 0.4085, 0.3608], ["O", 0.1449, 0.4085, 0.2139], ["O", 0.7569, 0.9572, 0.7776], ["O", 0.293, 0.0264, 0.2804], ["H", 0.1722, 0.3497, 0.1992], ["H", 0.0795, 0.8292, 0.2344], ["H", 0.681, 0.281, 0.271], ["H", 0.9243, 0.5536, 0.2163], ["H", 0.1971, 0.7653, 0.8514], ["H", 0.4275, 0.7719, 0.8605], ["H", 0.195, 0.3448, 0.8764], ["H", 0.0976, 0.931, 0.8683]]}, "definitions": "The barrier for holes is the channel's valence edge less the insulator's, and that for electrons is the insulator's conduction edge less the channel's. By our own rule, the glass's valence edge passes over one filled level for every 20 anions, which in oxides usually puts it 0.2 to 0.7 eV under the highest, and with nitrogen can put it further. Its conduction edge passes over up to as many empty levels that are spread over fewer than ten atoms.", "run_times": ["r²SCAN and HSE06 on the channel in our DFT code, 2 runs (3 to 12 atoms): 10 to 58 s each on 16 vCPUs (AMD EPYC).", "melt, quench and vibrations of the glass with PET-MAD, 6 runs (98 atoms): 900 to 1,981 s each on 4 vCPUs (AMD EPYC, Intel Xeon).", "r²SCAN relaxation of the glass in our DFT code, 6 runs (98 atoms): 135 to 507 s each on 16 vCPUs (AMD EPYC, Intel Xeon).", "levels of the glass in our DFT code, once with HSE06 and twice with dielectric-dependent PBE0, 6 runs (98 atoms): 205 to 414 s each on 16 vCPUs (AMD EPYC).", "melt and quench of the film with PET-MAD, 16 runs (131 atoms): 1,099 to 2,170 s each on 4 vCPUs (AMD EPYC, Intel Xeon).", "relaxation of the sheet on the film with PET-MAD and D3, 16 runs (167 atoms): 329 to 909 s each on 4 vCPUs (AMD EPYC, Intel Xeon).", "r²SCAN+rVV10 relaxation of the stack in our DFT code, 16 runs (167 atoms): 90 to 178 s each on 16 vCPUs (AMD EPYC)."]}